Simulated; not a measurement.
{"formula": "Ge2OF2", "space_group": "C2/m", "property": "Seebeck coefficient against doping and temperature", "of": {"carriers": "electrons"}, "method": {"name": "Boltzmann equation at a constant relaxation time, on r²SCAN's bands with spin–orbit coupling and without rVV10", "program": "The DFT code and BoltzTraP2 26.3.1", "known_error": "In our only tests with gaps over 1 eV in r²SCAN, on three oxides and TiCoSb, whose gaps reach 2.2 eV, it fell short of all 14 measured coefficients, typically by a third."}, "notes": ["BoltzTraP2 interpolated the bands from 432 k-points that symmetry leaves distinct, and misses further points near the edges by about 1 meV.", "Each mass is that of one parabolic band with as many electrons and the same conductivity or Seebeck coefficient.", "The values without an axis are for grains of all orientations side by side. In so low a symmetry the axes are the conductivity's principal ones, which are found anew at each doping and temperature.", "While one sign of carrier conducts, the coefficient depends on how the relaxation time changes with energy, and not on its length. The second set of values has scattering in proportion to the density of states, which in doped crystals missed measurements by more, nearly always falling short, and sometimes had the wrong sign.", "Doping only moves the Fermi level in the static crystal's bands, which is crude at 10²¹ per cm³. Phonon drag and polarons are left out, and whether the crystal can be so doped or so heated isn't calculated.", "The remaining notes are on the crystal's structure and ground state.", "The gap in r²SCAN+rVV10 is typically 20 to 30% too narrow, by our tests."], "caution": "Some of these results are doubtful; see the notes after them.", "values": {"net_doping_per_cm3": [1e+18, 1e+19, 1e+20, 1e+21], "seebeck_coefficient_microvolt_per_K": {"300 K": [-630, -433, -243, -98], "600 K": [-733, -534, -338, -157], "900 K": [-778, -580, -382, -190]}, "seebeck_coefficient_with_scattering_by_density_of_states_microvolt_per_K": {"300 K": [-561, -364, -175, -51], "600 K": [-664, -466, -272, -110], "900 K": [-726, -528, -332, -153]}, "seebeck_coefficient_by_axis_microvolt_per_K": {"best conducting": {"300 K": [-637, -439, -249, -94], "600 K": [-729, -531, -334, -148], "900 K": [-768, -570, -372, -177]}, "second": {"300 K": [-613, -416, -225, -90], "600 K": [-720, -522, -327, -153], "900 K": [-774, -576, -378, -190]}, "third": {"300 K": [-658, -461, -271, -125], "600 K": [-770, -572, -375, -186], "900 K": [-810, -612, -414, -217]}}, "conductivity_over_relaxation_time_1e18_per_ohm_m_s": {"300 K": [0.021, 0.21, 2.0, 18], "600 K": [0.018, 0.18, 1.8, 17], "900 K": [0.016, 0.16, 1.6, 15]}, "conductivity_over_relaxation_time_by_axis_1e18_per_ohm_m_s": {"best conducting": {"300 K": [0.03, 0.3, 3.0, 28], "600 K": [0.027, 0.27, 2.7, 25], "900 K": [0.023, 0.23, 2.3, 21]}, "second": {"300 K": [0.025, 0.25, 2.4, 18], "600 K": [0.019, 0.19, 1.9, 16], "900 K": [0.016, 0.16, 1.6, 15]}, "third": {"300 K": [0.0077, 0.077, 0.79, 9.3], "600 K": [0.009, 0.09, 0.91, 9.7], "900 K": [0.0094, 0.094, 0.95, 9.7]}}, "fermi_level_above_the_conduction_band_bottom_eV": {"300 K": [-0.12, -0.06, 0.0, 0.11], "600 K": [-0.31, -0.19, -0.07, 0.08], "900 K": [-0.52, -0.34, -0.16, 0.05]}, "conductivity_mass_in_electron_masses": {"300 K": [1.4, 1.4, 1.4, 1.5], "600 K": [1.5, 1.5, 1.5, 1.7], "900 K": [1.7, 1.7, 1.7, 1.8]}, "seebeck_mass_in_electron_masses": {"300 K": [2.9, 2.9, 3.0, 3.5], "600 K": [3.2, 3.2, 3.2, 3.3], "900 K": [3.0, 3.0, 3.0, 2.9]}, "highest_power_factor_over_relaxation_time_1e10_W_per_m_K2_s": {"300 K": 18, "600 K": 42, "900 K": 55}, "doping_at_that_power_factor_per_cm3": {"300 K": 8e+20, "600 K": 1e+21, "900 K": 1e+21}, "seebeck_coefficient_at_that_power_factor_microvolt_per_K": {"300 K": -111, "600 K": -157, "900 K": -190}, "gap_of_these_bands_eV": 3.53}, "structure": {"cell": {"a": 8.697, "b": 7.783, "c": 4.743, "beta": 100.43}, "sites": [["Ge", "4g", 0, 0.1899, 0], ["Ge", "4i", 0.2772, 0, 0.5178], ["O", "4i", 0.1092, 0, 0.2015], ["F", "8j", 0.1729, 0.1713, 0.7011]], "relaxed_in": "r²SCAN+rVV10", "starting_structure": "a calculated one from the Alexandria database"}, "ground_state": {"method": "r²SCAN+rVV10", "program": "dft", "energy_above_hull_meV_per_atom": 71, "magnetic_order": "none"}, "notes_on_the_results": {"notes": ["The bands have a gap of 3.53 eV, against a gap of 3.54 eV without spin–orbit coupling.", "Within 0.3 eV of their bottom, the conduction bands have minima at a point near k = (0, 0.72, 0.5) (2 valleys) and at a point near k = (0, 0.33, 0) (2 valleys, 0.08 eV higher). Here k is in the reciprocal axes of the conventional cell. Valleys with a barrier of under 15 meV between them count as one.", "The highest power factor is sought among the dopings of 10¹⁷ to 10²¹ per cm³ that give the coefficient the carriers' own sign, and leave the Fermi level within 0.5 eV of the gap. At 600 and 900 K it is still rising at one of those limits."]}, "run_times": {"this_property": ["r²SCAN single point, 2 runs (10 atoms): 8 s (60 k-points) and 15 s (256 k-points) on 4 vCPUs (AMD EPYC).", "r²SCAN single point with band energies, 3 runs (10 atoms, 60 k-points): from 13 s (bands at 65 k-points) to 20 s (bands at 130 k-points) on 4 vCPUs (AMD EPYC), summing to 48 s.", "r²SCAN+SOC single point with band energies, 3 runs (10 atoms, 60 k-points): from 12 s (bands at 78 k-points) to 25 s (bands at 306 k-points) on 16 vCPUs, summing to 52 s.", "BoltzTraP2, band interpolation and Boltzmann transport (10 atoms, 7 bands, 432 irreducible k-points): 6 s on 4 vCPUs (Intel Xeon).", "BoltzTraP2, band interpolation and search for valleys (10 atoms, 7 bands, 432 irreducible k-points): 4 s on 4 vCPUs (Intel Xeon).", "Together these used 19 vCPU-minutes."]}}